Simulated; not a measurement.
{"formula": "LaMgN3", "space_group": "P-1", "property": "electric field gradients and quadrupole couplings", "method": {"name": "r²SCAN", "program": "dft", "known_error": "In our tests on 74 crystals, 83 quadrupole couplings of various elements lay typically 10% from the measured ones, and within 25% four times in five, though small ones can be far off."}, "notes": ["The gradients are for atoms at rest. Vzz is the tensor's principal value of largest size. A coupling is the size of eQVzz/h, for the isotope's tabulated quadrupole moment Q (Stone, IAEA, INDC(NDS)-0833, 2021). A site's number counts its element's sites in the structure's order."], "caution": "Some of these results are doubtful; see the notes after them.", "structure": {"cell": {"a": 3.646, "b": 5.653, "c": 6.787, "alpha": 80.2, "beta": 81.98, "gamma": 89.41}, "sites": [["La", "2i", 0.1725, 0.0414, 0.2329], ["Mg", "2i", 0.292, 0.4468, 0.8397], ["N", "2i", 0.2368, 0.727, 0.0287], ["N", "2i", 0.3575, 0.2252, 0.568], ["N", "2i", 0.3785, 0.7448, 0.568]], "relaxed_in": "r²SCAN", "starting_structure": "a calculated one from the Alexandria database"}, "values": {"sites": {"La": {"Vzz_1e21_V_per_m2": 9.93, "asymmetry": 0.73, "isotope": "139La", "quadrupole_coupling_size_MHz": 49.5, "highest_NQR_line_MHz": 9.99}, "Mg": {"Vzz_1e21_V_per_m2": 0.92, "asymmetry": 0.37, "isotope": "25Mg", "quadrupole_coupling_size_MHz": 4.44, "highest_NQR_line_MHz": 1.3}, "N1": {"Vzz_1e21_V_per_m2": -1.79, "asymmetry": 0.14, "Vzz_axis": "along its bonds to La and Mg", "isotope": "14N", "quadrupole_coupling_size_MHz": 0.884, "highest_NQR_line_MHz": 0.694}, "N2": {"Vzz_1e21_V_per_m2": 0.96, "asymmetry": 0.66, "Vzz_axis": "at 86° to its shortest bond (to N)", "isotope": "14N", "quadrupole_coupling_size_MHz": 0.475, "highest_NQR_line_MHz": 0.435}, "N3": {"Vzz_1e21_V_per_m2": 0.81, "asymmetry": 0.98, "isotope": "14N", "quadrupole_coupling_size_MHz": 0.399, "highest_NQR_line_MHz": 0.397}}}, "ground_state": {"method": "r²SCAN", "program": "dft", "energy_above_hull_meV_per_atom": 107, "magnetic_order": "none"}, "notes_on_the_results": {"notes": ["By Löwdin's projections, N1's p orbital along the axis of Vzz holds 1.54 electrons, and the two across it 1.51 each on average; N2's p orbital along the axis of Vzz holds 1.27 electrons, and the two across it 1.27 each on average; N3's p orbital along the axis of Vzz holds 1.28 electrons, and the two across it 1.28 each on average. These counts move charge from anions to cations, so they compare only between sites with like neighbours, and to about 0.03 electron. In our tests an imbalance of under 0.2 electron followed the gradient poorly.", "At La and Mg, a coarser mesh of k-points may change the gradient by up to a quarter, or by 0.04 × 10²¹ V/m² where it is small.", "Where the asymmetry is near 1, Vzz's sign and axis say little."]}, "run_times": {"this_property": ["r²SCAN single point with electric field gradients, 2 runs (10 atoms): 28 s (1,440 k-points) and 51 s (3,040 k-points) on 16 vCPUs (AMD EPYC).", "r²SCAN single point (10 atoms, 660 k-points): 21 s on 16 vCPUs (AMD EPYC).", "Together these used 27 vCPU-minutes."]}}